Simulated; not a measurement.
{"formula": "KSr2MnBr8", "space_group": "P2/m", "property": "effective masses", "method": {"name": "r²SCAN+U+rVV10 without spin–orbit coupling or phonons, as the bare bands' conductivity masses, averaged over each edge's carriers at 300 K", "program": "The DFT code and BoltzTraP2 26.3.1"}, "notes": ["A carrier's mass is the harmonic mean over directions.", "The distance to the next band is the least at one k-point, among the states within 0.1 eV of the edge.", "The moments are held in their order, which a real crystal may have lost at 300 K. Another order, even of nearly the same energy, can halve or double a heavy mass.", "Values are capped at 50 mₑ. A heavier mass is only rough, and the interpolation's noise can make it far too light.", "These masses can depend strongly on the U, and with the same U two codes differed by a quarter in one of our tests. Real carriers in such a crystal may hop as small polarons, which are left out.", "The remaining notes are on the crystal's structure and ground state.", "In our tests on five chlorides and bromides, the gap in r²SCAN with a U was up to 1.5 eV too narrow.", "r²SCAN+U+rVV10 can choose the wrong magnetic order, or give one to a crystal that really has none."], "caution": "Some of these results are doubtful; see the notes after them.", "structure": {"cell": {"a": 6.469, "b": 8.967, "c": 7.123, "beta": 92.27}, "sites": [["K", "1a", 0, 0, 0], ["Sr", "2l", 0.5, 0.2616, 0.5], ["Mn", "1b", 0, 0.5, 0], ["Br", "2m", 0.273, 0, 0.6537], ["Br", "2n", 0.2313, 0.5, 0.6681], ["Br", "4o", 0.2356, 0.3027, 0.1297]], "relaxed_in": "r²SCAN+U+rVV10 (U = 1.7 eV on Mn)", "starting_structure": "a calculated one from the Alexandria database"}, "values": {"electron_mass_mₑ": 17, "electron_masses_by_direction_mₑ": {"normal to the bc plane": 7.4, "along b": 43, "along c": "over 50"}, "electron_density_of_states_mass_mₑ": 7.9, "effective_density_of_conduction_states_at_300_K_per_cm3": 5.6e+20, "distance_to_the_next_conduction_band_of_its_spin_eV": 2.83, "hole_mass_mₑ": 8.3, "hole_masses_by_direction_mₑ": {"at 16° from [101]": 3.2, "at 10° from [10−1]": 22, "along b": "over 50"}, "hole_density_of_states_mass_mₑ": 8.2, "effective_density_of_valence_states_at_300_K_per_cm3": 5.9e+20, "distance_to_the_next_valence_band_of_its_spin_eV": 0.0}, "ground_state": {"method": "r²SCAN+U+rVV10", "program": "dft", "energy_above_hull_meV_per_atom": 120, "magnetic_order": "antiferromagnetic", "kind_of_order_is_decided_in_this_method": false}, "notes_on_the_results": {"notes": ["Electrons: 7.41 mₑ normal to the bc plane, 42.6 along b and 66 along c, with a harmonic mean of 17.3. Their density-of-states mass, with all bands and valleys, is 7.93 mₑ. At the edge's own wavevector, the next band of its spin lies 2.93 eV higher. Among the states within 0.1 eV of the edge, that vertical distance falls to about 2.83 eV.", "Holes: 3.22 mₑ at 16° from [101], 22.4 at 10° from [10−1] and 130 along b, with a harmonic mean of 8.27. Their density-of-states mass, with all bands and valleys, is 8.20 mₑ. At the edge's own wavevector, the next band of its spin lies 0.07 eV lower. Among the states within 0.1 eV of the edge, that vertical distance falls to zero.", "The gap of these bands, 0.42 eV, is well under HSE06's, 1.21, so their edges may be other states than the real ones, or have other shapes.", "The real crystal may be a metal, without these band edges.", "The magnetic cell is twice as large as the crystal's primitive cell. That folds the bands, so the next band can be the same one, brought from another wavevector.", "The remaining notes are on the crystal's structure and ground state.", "The magnetic order is undecided, since the lowest states are too close to rank with confidence.", "The gap depends on the order: in r²SCAN+U+rVV10 and on the same k-points, another state, with a net moment of 4.0 μB per formula unit, has a gap that is 0.06 eV narrower."], "on_the_method": {"known_error": "We have no test on magnets or on bands as narrow as its electrons' and holes', whose masses depend strongly on the functional and the U, and whose real carriers often hop as small polarons."}}, "run_times": {"this_property": ["r²SCAN+U+rVV10 single point with band energies, 5 runs (24 atoms, 54 k-points, spin-polarised): from 50 s (bands at 26 k-points) to 3.4 min (bands at 320 k-points) on 16 vCPUs (Intel Xeon), summing to 10 min.", "BoltzTraP2, band interpolation and Boltzmann transport (24 atoms, 18 bands, 223 irreducible k-points): 4 s on 4 vCPUs (AMD EPYC).", "Together these used 2.8 vCPU-hours."]}}